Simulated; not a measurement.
{"formula": "Cs8Au5I", "space_group": "I-4", "property": "plasma frequency and Fermi velocity", "method": {"name": "r²SCAN", "program": "The DFT code and BoltzTraP2 26.3.1", "known_error": "In our tests on 28 metals, its plasma frequencies missed the measured ones by 13% in the median and were mostly too high, most of all in the magnets Fe and FeSn, at 1.7 and 2.6 times the measured."}, "notes": ["BoltzTraP2 interpolated the bands from 910 irreducible k-points. The sums over the Fermi surface are at 300 K, without spin–orbit coupling. The plasma frequency is Drude's, unscreened. All electrons are taken to have one mean free path λ, which isn't calculated. Correlations that make electrons heavier are left out."], "structure": {"cell": {"a": 10.976, "c": 10.87}, "sites": [["Cs", "8g", 0.0757, 0.3201, 0.9413], ["Cs", "8g", 0.0744, 0.1669, 0.3004], ["Au", "2a", 0, 0, 0], ["Au", "8g", 0.1298, 0.2498, 0.619], ["I", "2c", 0, 0.5, 0.25]], "relaxed_in": "r²SCAN", "starting_structure": "a calculated one from the Alexandria database"}, "values": {"plasma_frequency_eV": 0.99, "rms_fermi_velocity_1e5_m_per_s": 1.48, "resistivity_times_mean_free_path_1e-16_ohm_m2": 77.6, "lowest_plasma_frequency_eV": 0.9, "highest_plasma_frequency_eV": 1.04, "resistivity_times_mean_free_path_along_best_axis_1e-16_ohm_m2": 72.4, "resistivity_times_mean_free_path_along_worst_axis_1e-16_ohm_m2": 90.5}, "ground_state": {"method": "r²SCAN", "program": "dft", "energy_above_hull_meV_per_atom": 26, "magnetic_order": "none"}, "notes_on_the_results": {"notes": ["The plasma frequency is 1.04 eV in the ab plane and 0.90 along c, with a root mean square of 0.99. On their own k-mesh, these sums have 0.81 states per eV and atom at the Fermi level.", "The resistivity times λ is 72.4 × 10⁻¹⁶ Ω m² in the ab plane and 90.5 along c, with a harmonic mean of 77.6.", "The remaining notes are on the crystal's structure and ground state.", "The ground state's Fermi level lies about 0.2 eV above a gap of about 3.0 eV, with 2 electrons between them for every 14 atoms."]}, "run_times": {"this_property": ["r²SCAN single point with band energies, 9 runs (14 atoms, 72 k-points): from 16 s (bands at 20 k-points) to 6.5 min (bands at 910 k-points) on 16 vCPUs (Intel Xeon), summing to 23 min.", "BoltzTraP2, band interpolation and Boltzmann transport, 5 runs (14 atoms, 5 bands): from 3 s (20 irreducible k-points) to 6 s (910 irreducible k-points) on 4 vCPUs (Intel Xeon), summing to 18 s.", "Together these used 6.1 vCPU-hours."]}}